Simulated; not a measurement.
{"formula": "BiMg2InO6", "space_group": "R3", "property": "spin–orbit splittings at the band edges", "method": {"name": "r²SCAN with spin–orbit coupling", "program": "dft", "known_error": "In our tests on 11 semiconductors with no atom heavier than tellurium, r²SCAN's split-off energies were typically 5% under the measured ones (in Carrier and Wei, arXiv:cond-mat/0403409), while its gaps are usually too narrow, and its spin splittings have had only one test against measurement (Sakano et al., arXiv:1205.3005)."}, "notes": ["The bands, and so the gap, were made self-consistent with spin–orbit coupling, with no atom moved.", "Coordinates of k are in the reciprocal axes of the conventional cell.", "The remaining notes are on the crystal's structure and ground state.", "The gap of an oxide of Zn, Cd, In or tetravalent Sn in r²SCAN is often half the real one."], "structure": {"cell": {"a": 5.339, "c": 14.292}, "sites": [["Bi", "3a", 0, 0, 0], ["Mg", "3a", 0, 0, 0.2075], ["Mg", "3a", 0, 0, 0.7063], ["In", "3a", 0, 0, 0.4935], ["O", "9b", 0.0332, 0.3615, 0.2709], ["O", "9b", 0.0457, 0.6826, 0.7693]], "relaxed_in": "r²SCAN", "starting_structure": "a calculated one from the Alexandria database"}, "values": {"r²SCAN_gap_without_the_coupling_eV": 1.74, "r²SCAN_gap_with_the_coupling_eV": 1.76, "valence_top_at": "near k = (0.2, 0.14, 0.14)", "conduction_bottom_at": "Γ", "valence_spin_splitting_meV": 9, "conduction_spin_splitting_meV": 0, "conduction_spin_splitting_coefficient_α_eV_Å": "under 0.05"}, "ground_state": {"method": "r²SCAN", "program": "dft", "energy_above_hull_meV_per_atom": 0, "magnetic_order": "none"}, "notes_on_the_results": {"notes": ["Without the coupling, neither edge is a threefold level that lies clear of the other bands, so no split-off energy is given.", "Spins at the valence edge: the band's two branches lie 9.0 meV apart. The edge is a valley away from the k-points at which time reversal makes them meet, so it has no linear coefficient.", "Spins at the conduction edge: the band's two branches lie within 1 meV of each other. Near Γ they have no splitting that is linear in k, or one with a coefficient under 0.05 eV Å. The fit gives about 0.017, which is too small to be resolved here."]}, "run_times": {"this_property": ["r²SCAN+SOC single point with band energies (10 atoms, 98 k-points, with a search for the band edges over many further k-points): 18 s on 16 vCPUs (AMD EPYC)."]}}